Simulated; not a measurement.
{"formula": "Sr2Cu3As4", "space_group": "P-4m2", "property": "orbital make-up of the electronic states", "method": {"name": "r²SCAN, with Löwdin's projections of the states", "program": "our DFT code", "known_error": "In our tests on 61 crystals, our DFT code and VASP agreed within 0.05 eV on a centre and 1 point on a share nine times in ten, but another choice of orbitals often changes a share by 10 to 60% of itself, and typically moves a centre by 0.1 eV, or by 0.3 for an early metal's d and 0.7 for a metal's p."}, "notes": ["Our DFT code projects the states on free atoms' orbitals, made orthogonal by Löwdin's method, and our own script averages over energy, so counts and shares are approximate.", "A shell's centre is the mean energy of the middle 80% of its filled states, over all its element's atoms, and its marks are the means around their 10% and 90% points. Its count includes its share of the bonds, so a formally empty shell has one too.", "Energies are from the Fermi level, and states are counted down to −12 eV, or −17 for As 4s and As 4p. A shell may have gaps between its marks, so its centre is a mean and needn't be a level. Weight in a distant band can pull a mark far out, and the centre too.", "Densities of states are of both spins, and are converged to about 5%, except beside narrow peaks and in dips. Those at the Fermi level are averaged over about 0.1 eV, so beside a steep edge they take in its tail.", "The rest of the states lies in shells that aren't named, such as most elements' outer s, or in no orbital, as between the atoms. Most metals' empty p shells aren't projected on, so their neighbours' counts and shares take in part of that weight.", "The empty d shell of Sr is projected on for the shares, and not for the counts.", "The d shell of Sr is wide enough to take in part of the neighbours' states, so its weight at the Fermi level can be too high."], "values": {"filled_shells": {"Cu 3d": {"electrons_per_atom": 9.7, "centre_eV": -3.29, "lower_mark_eV": -4.4, "upper_mark_eV": -2.1}, "As 4s": {"electrons_per_atom": 1.7, "centre_eV": -11.32, "lower_mark_eV": -12.8, "upper_mark_eV": -6.4}, "As 4p": {"electrons_per_atom": 4.1, "centre_eV": -3.38, "lower_mark_eV": -6.0, "upper_mark_eV": -0.9}}, "states_at_the_fermi_level_per_eV_per_atom": 0.18, "mean_states_per_eV_per_atom_in_ranges_from_the_fermi_level": {"−1.5 to 0 eV": 0.38, "−0.3 to 0 eV": 0.21, "0 to 0.3 eV": 0.19, "0 to 1.5 eV": 0.29}, "shares_at_the_fermi_level_percent": {"As 4p": 63, "Cu 3d": 16, "Sr 4d": 11, "As 4s": 4, "the rest": 7}, "states_at_the_fermi_level_per_eV_per_atom_of_its_element": {"Sr 4d": 0.086, "Cu 3d": 0.086, "As 4s": 0.018, "As 4p": 0.26}}, "structure": {"cell": {"a": 4.241, "c": 10.093}, "sites": [["Sr", "2g", 0, 0.5, 0.2646], ["Cu", "1a", 0, 0, 0], ["Cu", "1b", 0.5, 0.5, 0], ["Cu", "1c", 0.5, 0.5, 0.5], ["As", "2g", 0, 0.5, 0.6218], ["As", "2g", 0, 0.5, 0.8721]], "relaxed_in": "r²SCAN", "starting_structure": "a calculated one, made by putting other elements into a structure from the Materials Project or the Crystallography Open Database and relaxing it with the learned potential PET-OMat"}, "ground_state": {"method": "r²SCAN", "program": "our DFT code", "energy_above_hull_meV_per_atom": 13, "magnetic_order": "none"}, "notes_on_the_results": {"notes": ["Within 1.5 eV of the Fermi level the density of states, per eV and atom and averaged over about 0.1 eV, is highest (0.59) at the lower end of that range. Within 1.5 eV of the Fermi level it is lowest (0.15) at +0.45 eV."]}, "run_times": {"this_property": ["Our DFT code, r²SCAN single point with density of states, 2 runs (9 atoms, 324 k-points, 1,792-point k-mesh for the density of states): 23 to 32 s each on 16 vCPUs (AMD EPYC).", "Of these, the runs added for the analysis of the shells (methods run: r²SCAN) used 6.1 vCPU-minutes.", "Of these, the runs added for the analysis of the Fermi level (methods run: r²SCAN) used 8.5 vCPU-minutes.", "A calculation may also rest on runs that weren't added for it."]}}